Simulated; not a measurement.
{"formula": "Cs3TeSe", "space_group": "P-6", "property": "band gap", "method": {"name": "HSE06, without phonons or spin–orbit coupling, but for the values that name the coupling", "program": "dft", "known_error": "In our tests on 150 semiconductors to which it gave 1 to 4 eV, HSE06 missed the measured gap by 0.3 eV on average, and was up to about 1 eV too narrow in ionic ones."}, "notes": ["The change that spin–orbit coupling makes to the gap is from HSE06 made self-consistent with it.", "In our tests on 16 gaps under 4 eV, HSE06 with the coupling was 0.2 eV narrower than measured on average, and it can be 1 eV narrower in an ionic crystal."], "values": {"band_gap_eV": 1.98, "gap_type": "indirect", "valence_top_at": "M", "conduction_bottom_at": "A", "least_direct_gap_eV": 2.24, "least_direct_gap_at": "H", "band_gap_with_spin_orbit_eV": 1.9, "least_direct_gap_with_spin_orbit_eV": 2.08}, "structure": {"cell": {"a": 9.563, "c": 5.915}, "sites": [["Cs", "3j", 0.0379, 0.4236, 0], ["Cs", "3k", 0.2806, 0.2441, 0.5], ["Te", "1a", 0, 0, 0], ["Te", "1d", "1/3", "2/3", 0.5], ["Se", "2i", "2/3", "1/3", 0.2966]], "relaxed_in": "r²SCAN+rVV10", "starting_structure": "a calculated one from the Alexandria database"}, "ground_state": {"method": "r²SCAN+rVV10", "program": "dft", "energy_above_hull_meV_per_atom": 0, "band_gap_eV": 1.34, "band_gap_with_spin_orbit_eV": 1.28, "magnetic_order": "none"}, "run_times": {"this_property": ["HSE06 single point with band energies, 2 runs (10 atoms): 27 s (45 k-points, bands at 4 k-points) and 33 s (12 k-points, bands at 2 k-points) on 16 vCPUs.", "HSE06+SOC single point with band energies (10 atoms, 12 k-points, bands at 2 k-points): 2.5 min on 32 vCPUs (Intel Xeon).", "Together these used 97 vCPU-minutes."]}}